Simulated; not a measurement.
{"formula": "Ba3Sr2InAl5", "space_group": "P-6m2", "property": "electric field gradients and quadrupole couplings", "method": {"name": "r²SCAN", "program": "dft", "known_error": "These runs use the DFT code's usual PAW data, as the ground state did."}, "notes": ["The gradients are for atoms at rest. Vzz is the tensor's principal value of largest size. A coupling is the size of eQVzz/h, for the isotope's tabulated quadrupole moment Q (Stone, IAEA, INDC(NDS)-0833, 2021). A site's number counts its element's sites in the structure's order.", "Spin–orbit coupling is left out, which can move the gradients at and beside In. In our tests it moved some heavy elements' by next to nothing, and Bi's in Bi₂Se₃ by over half.", "The gradients are those of the magnetic state, whose order, uneven filling of the orbitals or slight distortion can give a site a gradient or an asymmetry that the structure's symmetry forbids. Where it makes a site's atoms differ, the largest is given. An NQR line leaves out the hyperfine field of that order, which would split it."], "caution": "Some of these results are doubtful; see the notes after them.", "values": {"sites": {"Ba1": {"Vzz_1e21_V_per_m2": -6.06, "asymmetry": 0.0, "isotope": "137Ba", "quadrupole_coupling_size_MHz": 34.6, "highest_NQR_line_MHz": 17.3}, "Ba2": {"Vzz_1e21_V_per_m2": 1.72, "asymmetry": 0.0, "isotope": "137Ba", "quadrupole_coupling_size_MHz": 9.84, "highest_NQR_line_MHz": 4.92}, "Sr": {"Vzz_1e21_V_per_m2": -3.13, "asymmetry": 0.0, "isotope": "87Sr", "quadrupole_coupling_size_MHz": 23.1, "highest_NQR_line_MHz": 3.85}, "In": {"Vzz_1e21_V_per_m2": -5.2, "asymmetry": 0.0, "isotope": "115In", "quadrupole_coupling_size_MHz": 97.1, "highest_NQR_line_MHz": 16.2}, "Al1": {"Vzz_1e21_V_per_m2": -0.32, "asymmetry": 0.0, "Vzz_axis": "along c", "isotope": "27Al", "quadrupole_coupling_size_MHz": 1.13, "highest_NQR_line_MHz": 0.339}, "Al2": {"Vzz_1e21_V_per_m2": -0.8, "asymmetry": 0.81, "Vzz_axis": "along c", "isotope": "27Al", "quadrupole_coupling_size_MHz": 2.83, "highest_NQR_line_MHz": 0.771}}}, "structure": {"cell": {"a": 6.053, "c": 11.076}, "sites": [["Ba", "1a", 0, 0, 0], ["Ba", "2h", "1/3", "2/3", 0.3311], ["Sr", "2i", "2/3", "1/3", 0.2028], ["In", "1c", "1/3", "2/3", 0], ["Al", "2g", 0, 0, 0.3217], ["Al", "3k", 0.8213, 0.1787, 0.5]], "relaxed_in": "r²SCAN", "starting_structure": "a calculated one from the Open Quantum Materials Database"}, "ground_state": {"method": "r²SCAN", "program": "dft", "energy_above_hull_meV_per_atom": 30, "magnetic_order": "antiferromagnetic", "kind_of_order_is_decided_in_this_method": false}, "notes_on_the_results": {"notes": ["At Ba1, Ba2, Sr and In, a coarser mesh of k-points may change the gradient by up to a quarter, or by 0.04 × 10²¹ V/m² where it is small.", "Where the asymmetry is near 1, Vzz's sign and axis say little.", "The remaining notes are on the crystal's structure and ground state.", "The magnetic order is undecided, since the lowest states are too close to rank with confidence. Only some starts reach its moments, and DFT often gives such a metal moments that the real one lacks, so this one's may not be real."]}, "run_times": {"this_property": ["r²SCAN single point with electric field gradients, 3 runs (22 atoms, 363 k-points, spin-polarised): 2.9 to 6.0 min each on 4 vCPUs (Intel Xeon), summing to 14 min.", "r²SCAN search for the lowest filling of the orbitals with electric field gradients (22 atoms, 363 k-points, spin-polarised): 4.5 min on 4 vCPUs (Intel Xeon).", "r²SCAN single point with electric field gradients on a coarser k-mesh as a check (22 atoms, 192 k-points, spin-polarised): 1.7 min on 4 vCPUs (Intel Xeon).", "Together these used 82 vCPU-minutes."]}}